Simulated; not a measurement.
{"formula": "Na3RuO4", "space_group": "C2/m", "property": "magnetic ground state among collinear orders", "method": {"name": "r²SCAN", "program": "dft", "known_error": "On insulators without a U in our tests, it told rightly whether a magnet has a net moment or is an antiferromagnet in 124 of 135, missed measured ordered moments by 0.4 μB on average, and gave an order to 9 of 22 that really have none. Its competing phases and elements may have used one too. Put on one zero, their energies agreed within 0.13 meV per atom in nine of ten, but about one magnetic run in fifty ended in another state."}, "notes": ["The moments are spins alone, and a site's is that within a sphere whose radius is about 0.4 of its atom's shortest bond. That holds only a third to three quarters of a 4d or 5d ion's spin.", "A label such as Ru1 counts that element's sites, in the structure's order."], "caution": "Some of these results are doubtful; see the notes after them.", "structure": {"cell": {"a": 10.983, "b": 12.753, "c": 5.664, "beta": 109.78}, "sites": [["Na", "2a", 0, 0, 0], ["Na", "2b", 0, 0.5, 0], ["Na", "4f", 0.25, 0.25, 0.5], ["Na", "4g", 0, 0.242, 0], ["Na", "4h", 0, 0.1242, 0.5], ["Na", "8j", 0.2454, 0.3748, 0.0179], ["Ru", "4h", 0, 0.3724, 0.5], ["Ru", "4i", 0.245, 0, 0.4754], ["O", "4i", 0.155, 0, 0.7027], ["O", "4i", 0.3876, 0, 0.2995], ["O", "8j", 0.1021, 0.2728, 0.7234], ["O", "8j", 0.1216, 0.3887, 0.3117], ["O", "8j", 0.1456, 0.1075, 0.2689]], "relaxed_in": "r²SCAN", "starting_structure": "a calculated one from the Materials Project"}, "values": {"magnetic_order": "antiferromagnetic", "kind_of_order_is_decided_in_this_method": true, "net_moment_μB_per_formula_unit": 0.0, "site_moments_μB": {"Ru1": [1.44, -1.44], "Ru2": [1.44, -1.44], "O1": [0.23, -0.23], "O3": [0.25, -0.25], "O4": [0.08, -0.08], "O5": [0.21, -0.21]}, "list_of_orders": [{"order": "the ground state's order (spins opposed in all of the Ru1–Ru2 pairs at 3.19 Å, none of the Ru2–Ru2 pairs at 5.49 Å, all of the Ru1–Ru2 pairs at 5.49 Å and all of the Ru1–Ru1 pairs at 5.67 Å)", "energy_meV_per_magnetic_atom": -15.1}, {"order": "spins opposed in half of the Ru1–Ru2 pairs at 3.19 Å, half of the Ru2–Ru2 pairs at 5.49 Å, all of the Ru1–Ru2 pairs at 5.49 Å and all of the Ru1–Ru1 pairs at 5.67 Å", "energy_meV_per_magnetic_atom": -15.0}, {"order": "spins opposed in none of the Ru1–Ru2 pairs at 3.19 Å, none of the Ru2–Ru2 pairs at 5.49 Å, all of the Ru1–Ru2 pairs at 5.49 Å and all of the Ru1–Ru1 pairs at 5.67 Å", "energy_meV_per_magnetic_atom": -14.6}, {"order": "parallel spins", "energy_meV_per_magnetic_atom": 0}]}, "ground_state": {"method": "r²SCAN", "program": "dft", "energy_above_hull_meV_per_atom": 0}, "notes_on_the_results": {"notes": ["By their coarse meshes of k-points, the list's energies can be several meV off.", "Spins are opposed in all of the Ru1–Ru2 pairs at 3.20 Å and in none of the Ru1–Ru1 pairs at 3.25 Å.", "This is the lowest state found from 23 collinear starts. The list's distances and energies, per Ru, are from rougher runs with fewer k-points, on the structure relaxed from parallel spins. With the two compared states relaxed and with the full k-points, this state lies 18.8 meV per Ru below parallel spins. The list leaves out further states, from −14.3 up.", "Without a U, the gap in r²SCAN of a compound with moments on an open d shell can be several times too narrow.", "The ground state leaves out spin–orbit coupling, which is strong on Ru, and can change or remove the moments, and with them the order and any gap."]}}